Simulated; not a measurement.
{"film": "amorphous Ga–Zn oxide (Ga:Zn = 1:2)", "defect": "two H in an oxygen vacancy", "method": "Plane-wave PAW DFT in VASP 6.6.1, with the potentials In_d, Ga_d_GW, Zn, O and H, at 450 eV, in a periodic amorphous cell of about 72 metal atoms, made self-consistent at the one k-point (¼, ¼, ¼). Each run begins with a rough one in PBEsol, which in a charged cell gives a BRMIX warning, as it starts from neutral atoms. Every run is a single point at a structure that r²SCAN relaxed in our DFT code, in a cell that a learned potential had quenched. A defect's structure is a minimum from a search about one site. It needn't be the lowest there, nor its charge the stable one. The cell has one defect for about 100 O, and a uniform background cancels any charge. Its O are matched to the perfect film's by the least movement, which also names any vacant site, and a distance from the defect is from the nearest of that site and its H. r²SCAN and LAK are meta-GGAs, and HSE06 is a screened hybrid. A quadrupole coupling, as NMR sees it, is C_Q = eQV_zz/h, where V_zz is the largest principal value in size of the electric field gradient at the nucleus, with the atoms at rest and no spin. η is that tensor's asymmetry, from 0 to 1, and near 1 the sign of C_Q means little. Q is 2.85783 for ²H, −25.58 for ¹⁷O, 772 for ¹¹⁵In, 107 for ⁷¹Ga and 122 for ⁶⁷Zn, in mb (Pyykkö, Mol. Phys. 116, 1328, 2018), the last good to 8%. The cores are frozen, so their polarisation is left out. The atoms described are any H, any hydroxyl's O, the nearest metal to any H on metal and, where electrons are trapped, the nearby metal or pair of metals whose spheres gain most s electrons in r²SCAN. Beside an H, those must also match the metals that hold the electrons in our DFT code. If that leaves no O or no metal, the most changed one is added, which is that within 4 Å whose 1s level the defect moves most, up or down. In, Ga and Zn count as bonded to O within 2.65, 2.35 and 2.5 Å, and to H within 2.45, 2.2 and 2.25, and H to O within 1.3.", "film's_making": "The film is modelled by 7 cubic, periodic and stoichiometric cells of 156 atoms, with no surface and no hydrogen of their own. A learned potential cooled each from a melt, at 30 K/ps from 1,900 to 700 K, at no pressure. Most compositions were cooled more slowly, but those like this one then tend to crystallise. 1 more of this film's cells was dropped for beginning to crystallise. r²SCAN relaxed the cells to zero pressure, though a cube keeps a shear stress of about 1 GPa, and aged them: it put a vacancy (neutral, and +2) or a proton at each O, or a hydride beside each metal atom, relaxed, undid that and relaxed again, and kept any form that was over 0.04 eV lower with no O–O or metal–metal bond. A wider search can still find lower ones. A sputtered or ALD film isn't made so, and its structure may differ.", "known_errors": "Against PySCF's r²SCAN with all electrons in 11 small molecules, the gradients at In, Ga and Zn were on average 10 to 12% too small with the usual potentials, and 2 to 4% with semicore ones, which free the next s and p shells. With either they were about 4% too small at O, and 3% too large at H. In four cells of amorphous InGaZnO₄, semicore potentials raised In's by 10%, Ga's by 9% and Zn's by 4%. No value here is corrected for that. In five defects' cells with the usual potentials, a cutoff of 600 eV or four k-points moved an element's in r²SCAN by under 1% on average. No larger cell was tried, and no second code has repeated a film.", "lab_check": "Against seven measured couplings of Zn, Ga and O in crystalline oxides and hydroxides, r²SCAN's median miss was 20%, which misses our bar of 15%, LAK's 20% and HSE06's 18%. r²SCAN's were 20 to 26% too small at three Ga, 43% at the one Zn, and up to 17% too large at three O. With semicore potentials, which we tried afterwards, its median miss was 18%. We found none at In or H, or in a film.", "series": "Quadrupole couplings: pairs of H in oxygen vacancies in amorphous Ga–Zn oxide (Ga:Zn = 1:2)", "cell": {"name": "cell 7, site 107", "atoms_with_no_defect": "Ga24 Zn48 O84", "side_Å": 12.62, "film's_density_g/cm³": 5.14}, "charge": "+2", "hydrogen_is": "one H on metal and a hydroxyl", "metals_about_the_vacant_site_in_the_perfect_film": "GaZn3", "atoms_within_4_Å_of_the_defect_or_described_below,_by_their_numbers_in_this_cell,_xyz_in_Å": "the vacant site: 0.00 0.14 -0.30; H 155: 0.00 0.00 0.00; H 156: 0.78 1.34 -3.27; O 132: 0.01 1.88 -3.07; Ga 7: -1.49 0.39 0.58; Zn 55: 1.01 -1.66 0.23; Zn 57: 1.97 1.15 0.37; O 81: -0.47 -0.73 -3.37; O 134: 2.20 -0.03 -4.69; Zn 58: 0.53 3.31 -1.87; Zn 48: -0.99 2.26 -4.80; Zn 36: -1.64 0.60 -2.61; Ga 23: 0.46 -0.64 -4.98; O 149: -2.58 0.70 -0.92; O 120: 2.54 2.85 -4.77; O 124: 1.42 1.07 2.19; O 129: 2.73 -0.70 0.33; O 90: -2.27 -1.11 1.34; O 126: -1.47 2.07 1.39; O 102: 0.41 -2.67 -1.18; O 75: -0.56 0.67 -5.81; O 117: 0.64 -2.33 1.98; O 137: 1.77 2.79 -0.54; Ga 12: 2.66 1.39 -5.85; Zn 41: 1.32 -0.76 3.01; Zn 53: 1.24 4.24 -4.99; Ga 6: -0.72 -2.35 -2.57; Zn 42: 0.13 2.55 2.43; O 113: -2.72 1.72 -3.92; O 144: 0.80 4.96 -3.05; Zn 35: 3.81 -0.74 -3.64; Zn 32: -3.24 -1.84 -0.33; O 85: -0.47 3.89 -5.69; O 92: -1.31 4.06 -1.68; O 135: -2.43 -2.38 -1.98; Zn 60: -1.37 -2.87 2.38", "nuclei": [{"nucleus": "²H of atom 155", "is": "an H on metal", "neighbours_(and_how_many_O_each_metal_has)": "Ga at 1.65 Å (3 O), Zn at 1.95 Å (3 O); nearest O at 2.82 and 2.83 Å", "C_Q_MHz": {"r²SCAN": 0.061, "LAK": 0.063, "HSE06": 0.063}, "η": {"r²SCAN": 0.23, "LAK": 0.22, "HSE06": 0.25}}, {"nucleus": "²H of atom 156", "is": "a hydroxyl's H", "neighbours_(and_how_many_O_each_metal_has)": "nearest O at 0.971 and 2.42 Å; its O has Zn at 1.94 Å (4 O), Zn at 2.04 Å (4 O), Zn at 2.14 Å (4 O)", "C_Q_MHz": {"r²SCAN": 0.281, "LAK": 0.281, "HSE06": 0.282}, "η": {"r²SCAN": 0.06, "LAK": 0.06, "HSE06": 0.06}}, {"nucleus": "¹⁷O of atom 132", "is": "a hydroxyl's O", "neighbours_(and_how_many_O_each_metal_has)": "Zn at 1.94 Å (4 O), Zn at 2.04 Å (4 O), Zn at 2.14 Å (4 O); H at 0.971 Å", "from_the_defect_Å": 0.97, "in_the_perfect_film": "Zn at 1.85 Å (4 O), Zn at 1.88 Å (4 O), Zn at 1.89 Å (4 O)", "moved_from_there_Å": 0.05, "in_the_perfect_film_in_r²SCAN": {"C_Q_MHz": 3.88, "η": 0.29}, "C_Q_MHz": {"r²SCAN": -6.08, "LAK": -6.34, "HSE06": -6.12}, "η": {"r²SCAN": 0.38, "LAK": 0.33, "HSE06": 0.39}}, {"nucleus": "⁷¹Ga of atom 7", "is": "the nearest metal to an H on metal", "neighbours": "O at 1.85, 1.87 and 1.88 Å; H at 1.65 Å; nearest metal Zn at 2.97 Å", "from_the_defect_Å": 1.65, "in_the_perfect_film": "O at 1.85, 1.86, 1.86 and 1.89 Å; nearest metal Zn at 2.82 Å", "moved_from_there_Å": 0.11, "in_the_perfect_film_in_r²SCAN": {"C_Q_MHz": -10.4, "η": 0.94}, "C_Q_MHz": {"r²SCAN": -11.7, "LAK": -11.7, "HSE06": -12.4}, "η": {"r²SCAN": 0.62, "LAK": 0.62, "HSE06": 0.55}}], "other_atoms_within_4_Å": {"columns": "the atom (and its neighbours), its distance from the defect in Å, C_Q in MHz in the perfect film in r²SCAN, the same here in r²SCAN, LAK and HSE06, and η here in r²SCAN", "rows": ["Zn 55 (3 O and 1 H, was 4 O) 1.95 21.0 38.8 39.2 39.1 0.55", "Zn 57 (3 O, was 4 O) 2.31 18.5 47.0 47.6 47.6 0.39", "O 81 (Ga2Zn) 2.42 5.36 5.46 5.03 5.67 0.46", "O 134 (Ga2Zn) 2.43 6.18 5.57 5.16 5.76 0.30", "Zn 58 (4 O) 2.44 29.7 20.1 20.4 -20.9 0.97", "Zn 48 (4 O) 2.52 -9.4 17.8 18.1 18.3 0.75", "Zn 36 (4 O) 2.62 21.3 24.9 25.6 25.6 0.86", "Ga 23 (4 O) 2.63 -7.2 9.2 9.2 9.5 0.67", "O 149 (Ga2Zn) 2.71 4.31 5.41 5.18 5.57 0.34", "O 120 (GaZn2) 2.76 3.67 3.33 2.98 3.48 0.40", "O 124 (Zn4) 2.82 1.28 1.22 -1.13 1.30 1.00", "O 129 (GaZn3) 2.83 -2.32 2.66 2.61 2.71 0.80", "O 90 (GaZn3) 2.86 3.16 3.34 3.20 3.47 0.84", "O 126 (GaZn3) 2.89 -2.75 -2.76 -2.66 -2.88 0.42", "O 102 (GaZn2) 2.95 5.44 5.80 5.37 6.00 0.39", "O 75 (Ga2Zn) 2.95 4.15 4.27 3.93 4.48 0.52", "O 117 (GaZn3) 3.13 -2.08 -2.02 -1.85 -2.16 0.62", "O 137 (GaZn2) 3.19 5.69 6.37 5.91 6.56 0.25", "Ga 12 (4 O) 3.19 11.5 -11.0 -11.0 -11.4 0.94", "Zn 41 (4 O) 3.38 20.7 20.8 21.1 21.2 0.68", "Zn 53 (4 O) 3.41 31.6 30.6 31.0 31.2 0.77", "Ga 6 (4 O) 3.45 17.8 16.1 16.0 16.5 0.18", "Zn 42 (4 O) 3.52 26.4 -26.9 -27.0 -27.9 0.87", "O 113 (Zn5, was Zn4) 3.59 -2.98 2.11 2.01 2.15 0.57", "O 144 (Ga2Zn2) 3.63 -2.68 -2.37 -2.23 -2.52 0.81", "Zn 35 (4 O) 3.68 30.6 29.6 30.2 29.9 0.61", "Zn 32 (4 O) 3.74 -16.8 -17.2 -17.6 -17.9 0.69", "O 85 (GaZn2) 3.74 4.32 4.55 4.26 4.71 0.34", "O 92 (GaZn3) 3.78 2.79 2.65 2.57 2.72 0.67", "O 135 (GaZn2) 3.89 -3.75 4.19 3.87 4.36 0.89", "Zn 60 (5 O) 3.97 -13.9 -16.9 -17.3 -17.8 0.70"]}, "run_times": ["r²SCAN ground state, with core levels and field gradients, in VASP, 2 runs (156 to 157 atoms): 380 to 470 s each on 16 vCPUs (AMD EPYC).", "LAK ground state, with core levels and field gradients, in VASP (157 atoms): 699 s on 16 vCPUs (AMD EPYC).", "HSE06 ground state, with core levels and field gradients, in VASP (157 atoms): 2,433 s on 16 vCPUs (Intel Xeon)."]}